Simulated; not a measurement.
{"material": "amorphous Ta₀.₇Sm₀.₃O₂.₂ on 4H-SiC", "family": "amorphous insulators on GaN and silicon carbide", "design": {"channel": "4H-SiC", "host": "Ta", "guest": "Sm", "share": 0.3, "nitrogen": 0}, "what": "one cell of amorphous Ta₀.₇Sm₀.₃O₂.₂", "formula": "Sm9Ta21O66", "method": "Quenched from the melt with the learned potential PET-MAD, which also gave the vibrations, and relaxed with its cell in r²SCAN (our DFT code). The gap with vibrations is from one snapshot, so its difference from the gap at rest is noisy. A gap is at Γ. It passes over one filled level for every 20 anions, and up to as many empty ones that are spread over fewer than ten atoms. The optical permittivity is from r²SCAN in VASP.", "check_against_measurements": {"summary": "Barriers for holes were compared with 18 photoemission values from three groups, mostly of simple oxides on GaN. A change of insulator within one group's values was 0.63 eV off, against 1.03 eV for predicting no change, but among the metal oxides alone it was hardly better than predicting no change. Barriers for electrons failed the same check (1.6 eV off, no better than no change), and oxynitrides, the interface's own dipole and the other properties are unchecked.", "properties": {"barrier for holes": {"bar": "missed, with an error in a change of 0.63 eV, where 0.5 was allowed and predicting no change gives 1.03", "least_change_taken_as_resolved": "0.65 eV"}}, "failed": {"barrier for electrons": "an error in a change of 1.63 eV, against a bar of 0.50 and 1.60 for predicting no change"}}, "known_limit": "Against 12 measured cases on GaN and SiC, ten of this method's conduction edges were within about 0.8 eV, as often high as low. MgO's was about 3 eV too low, and that of an oxide of Al and Ti 1.5 eV too high. So a change in the barrier for electrons between insulators was no better than predicting none. Where our DFT code holds a lanthanide's 4f shell in the core, it uses pslibrary's PAW files with an added f projector. That projector was set by agreement with VASP, so a repeat in VASP isn't wholly independent.", "caveats": ["The learned potential treated Sm as Y. DFT has Sm with its 4f shell in the core, so the edges leave out any 4f levels.", "By our own rule, a cell is partly crystallised if its cations' strongest Bragg peak is over half a perfect crystal's. Glassy ones have 0.15 to 0.4 of it, and some lie between.", "The hybrid's gaps of these glasses can miss those of real films by about 2 eV either way. Silica's is 9.9 eV against a measured 8.9 (Afanas'ev and Stesmans, 2000), and MgO's barriers on GaN are 2.3 eV for holes and 0.1 for electrons, against a measured 1.2 and 2.8 (Supardan and colleagues, 2019)."], "quench_ps": 13.8, "partly_crystallised": false, "density_g_cm3": 6.666, "optical_permittivity_zz": 3.592, "gap_ev": {"r2scan": 4.384, "hse06": 5.471, "dielectric_dependent_pbe0": 6.498, "dielectric_dependent_pbe0_with_vibrations": 6.134}, "cations": {"Sm": {"anions_around": 6.778, "median_bond_angstrom": 2.377}, "Ta": {"anions_around": 5.381, "median_bond_angstrom": 1.944}}, "largest_force_left_ev_angstrom": 0.048, "structure_from_learned_potential": {"lattice_angstrom": [[11.514, 0.0, 0.0], [0.0, 11.514, 0.0], [0.0, 0.0, 11.514]], "sites_fractional": [["O", 0.5167, 0.7035, 0.088], ["Sm", 0.4618, 0.0508, 0.9263], ["O", 0.66, 0.7302, 0.5605], ["O", 0.6419, 0.9, 0.2974], ["Ta", 0.6556, 0.881, 0.6779], ["O", 0.1695, 0.0863, 0.5462], ["O", 0.3775, 0.242, 0.9171], ["Ta", 0.3858, 0.4503, 0.6025], ["O", 0.7492, 0.7562, 0.7548], ["O", 0.0355, 0.9127, 0.6391], ["O", 0.4352, 0.8188, 0.438], ["O", 0.2706, 0.6434, 0.0105], ["O", 0.155, 0.2273, 0.7584], ["O", 0.2769, 0.492, 0.7118], ["Sm", 0.526, 0.3653, 0.9097], ["Ta", 0.8129, 0.6657, 0.6256], ["O", 0.2866, 0.0332, 0.824], ["O", 0.9278, 0.0441, 0.4259], ["Ta", 0.8433, 0.6625, 0.0422], ["O", 0.4652, 0.4704, 0.0613], ["O", 0.5908, 0.6684, 0.3198], ["O", 0.3598, 0.6221, 0.2273], ["Ta", 0.0483, 0.7805, 0.5384], ["Ta", 0.9645, 0.3305, 0.3847], ["Ta", 0.0827, 0.0445, 0.4002], ["O", 0.7202, 0.3736, 0.8412], ["O", 0.9286, 0.266, 0.2259], ["O", 0.6482, 0.2189, 0.497], ["O", 0.1614, 0.7851, 0.8264], ["O", 0.3558, 0.867, 0.9747], ["O", 0.7791, 0.5796, 0.9145], ["O", 0.692, 0.5077, 0.1446], ["Ta", 0.5886, 0.8, 0.4177], ["Sm", 0.7924, 0.1021, 0.5484], ["O", 0.5019, 0.4085, 0.7257], ["Ta", 0.2145, 0.2558, 0.9082], ["O", 0.9052, 0.6672, 0.1992], ["O", 0.9912, 0.4977, 0.8103], ["Ta", 0.5397, 0.5591, 0.1899], ["O", 0.3088, 0.3312, 0.5142], ["O", 0.8352, 0.0488, 0.9191], ["O", 0.1316, 0.1791, 0.0208], ["O", 0.9637, 0.705, 0.6915], ["O", 0.5824, 0.9889, 0.0619], ["Ta", 0.2778, 0.2436, 0.3756], ["O", 0.5542, 0.9435, 0.7809], ["O", 0.6022, 0.1874, 0.9163], ["O", 0.5462, 0.4149, 0.5108], ["Ta", 0.2364, 0.9976, 0.1768], ["Ta", 0.7969, 0.3691, 0.1705], ["Ta", 0.6961, 0.9213, 0.1444], ["O", 0.3428, 0.0711, 0.0917], ["O", 0.1721, 0.6955, 0.5895], ["O", 0.8632, 0.2889, 0.4961], ["O", 0.046, 0.4641, 0.4272], ["Sm", 0.2706, 0.4757, 0.1131], ["Ta", 0.0938, 0.0862, 0.6918], ["O", 0.2596, 0.0794, 0.3285], ["Sm", 0.6764, 0.3577, 0.643], ["O", 0.9444, 0.7496, 0.9596], ["Ta", 0.3617, 0.7447, 0.0903], ["Sm", 0.9233, 0.8738, 0.8092], ["O", 0.442, 0.2094, 0.3608], ["O", 0.9016, 0.4704, 0.0569], ["Ta", 0.7639, 0.1877, 0.8747], ["Sm", 0.9542, 0.126, 0.081], ["O", 0.5046, 0.439, 0.2908], ["Sm", 0.2909, 0.7017, 0.398], ["Ta", 0.0051, 0.5813, 0.2996], ["Ta", 0.2044, 0.9174, 0.9019], ["O", 0.8938, 0.7161, 0.4869], ["O", 0.1982, 0.4086, 0.9487], ["O", 0.2977, 0.8472, 0.2165], ["O", 0.7896, 0.5116, 0.6324], ["Ta", 0.5665, 0.3084, 0.3867], ["O", 0.6887, 0.302, 0.2741], ["O", 0.3783, 0.5791, 0.5098], ["Ta", 0.8731, 0.4369, 0.8944], ["O", 0.9156, 0.2732, 0.8897], ["O", 0.1, 0.2283, 0.3945], ["O", 0.8241, 0.0111, 0.1588], ["O", 0.0631, 0.0023, 0.8431], ["Sm", 0.1405, 0.6059, 0.7695], ["O", 0.1396, 0.9321, 0.0541], ["O", 0.6321, 0.9438, 0.5262], ["O", 0.9546, 0.1378, 0.6561], ["O", 0.1087, 0.5309, 0.1966], ["O", 0.0945, 0.6914, 0.3793], ["O", 0.7942, 0.961, 0.6877], ["O", 0.7335, 0.7805, 0.068], ["O", 0.8741, 0.4597, 0.3026], ["O", 0.0734, 0.0463, 0.2302], ["O", 0.7772, 0.2595, 0.0532], ["O", 0.7337, 0.1865, 0.7146], ["O", 0.2661, 0.337, 0.2531], ["O", 0.1279, 0.8895, 0.4318]]}, "structure_after_r2scan": {"lattice_angstrom": [[11.479, -0.008, 0.128], [-0.008, 11.654, 0.057], [0.128, 0.057, 11.565]], "sites_fractional": [["O", 0.5143, 0.7095, 0.0932], ["Sm", 0.4639, 0.0428, 0.9131], ["O", 0.6735, 0.7342, 0.5417], ["O", 0.6549, 0.8942, 0.2834], ["Ta", 0.6703, 0.8703, 0.6701], ["O", 0.1698, 0.1005, 0.5235], ["O", 0.3833, 0.2486, 0.904], ["Ta", 0.3796, 0.4286, 0.6403], ["O", 0.762, 0.742, 0.7367], ["O", 0.0538, 0.9174, 0.6373], ["O", 0.4373, 0.8387, 0.4445], ["O", 0.2622, 0.6411, 0.0148], ["O", 0.1624, 0.2135, 0.7524], ["O", 0.2616, 0.435, 0.7586], ["Sm", 0.5515, 0.364, 0.9317], ["Ta", 0.8254, 0.6639, 0.5962], ["O", 0.2981, 0.0085, 0.7936], ["O", 0.9064, 0.0645, 0.3876], ["Ta", 0.8509, 0.6486, 0.0501], ["O", 0.4725, 0.4755, 0.0752], ["O", 0.5572, 0.6746, 0.3369], ["O", 0.3527, 0.6278, 0.2255], ["Ta", 0.072, 0.786, 0.5312], ["Ta", 0.9522, 0.3459, 0.3915], ["Ta", 0.0629, 0.0596, 0.3727], ["O", 0.7341, 0.3557, 0.8234], ["O", 0.9055, 0.2886, 0.2369], ["O", 0.6357, 0.2211, 0.4864], ["O", 0.1495, 0.7797, 0.8243], ["O", 0.3507, 0.8597, 0.9671], ["O", 0.768, 0.5612, 0.9318], ["O", 0.6971, 0.549, 0.1709], ["Ta", 0.5895, 0.8148, 0.4129], ["Sm", 0.7821, 0.0971, 0.5307], ["O", 0.5083, 0.4085, 0.7428], ["Ta", 0.2267, 0.2863, 0.8856], ["O", 0.916, 0.6769, 0.2006], ["O", 0.9835, 0.4664, 0.8362], ["Ta", 0.5351, 0.5692, 0.1983], ["O", 0.3074, 0.3119, 0.5465], ["O", 0.8325, 0.0255, 0.8886], ["O", 0.152, 0.1952, 0.9933], ["O", 0.9767, 0.7046, 0.6625], ["O", 0.5805, 0.9697, 0.0504], ["Ta", 0.2634, 0.2313, 0.4099], ["O", 0.5736, 0.9309, 0.7793], ["O", 0.6161, 0.1729, 0.9238], ["O", 0.5259, 0.4088, 0.522], ["Ta", 0.2416, 0.0048, 0.1684], ["Ta", 0.7873, 0.3929, 0.1888], ["Ta", 0.7049, 0.9196, 0.1263], ["O", 0.3523, 0.0758, 0.0844], ["O", 0.2154, 0.7512, 0.5751], ["O", 0.8497, 0.2978, 0.5032], ["O", 0.0361, 0.4738, 0.4404], ["Sm", 0.2701, 0.4632, 0.1469], ["Ta", 0.0975, 0.0835, 0.6758], ["O", 0.2476, 0.086, 0.3151], ["Sm", 0.6837, 0.3574, 0.6309], ["O", 0.9662, 0.6971, 0.9486], ["Ta", 0.356, 0.7436, 0.0909], ["Sm", 0.9377, 0.8508, 0.7982], ["O", 0.4265, 0.2055, 0.3699], ["O", 0.9061, 0.4769, 0.0746], ["Ta", 0.765, 0.1672, 0.8563], ["Sm", 0.9864, 0.088, 0.0233], ["O", 0.483, 0.4521, 0.3027], ["Sm", 0.3252, 0.6821, 0.422], ["Ta", 0.0036, 0.5983, 0.3192], ["Ta", 0.2087, 0.912, 0.8852], ["O", 0.9121, 0.7045, 0.4574], ["O", 0.1951, 0.4222, 0.9726], ["O", 0.2988, 0.8555, 0.2042], ["O", 0.7984, 0.5142, 0.6092], ["Ta", 0.543, 0.3137, 0.3911], ["O", 0.6677, 0.3233, 0.2786], ["O", 0.3649, 0.568, 0.5733], ["Ta", 0.8554, 0.4196, 0.9207], ["O", 0.8964, 0.2457, 0.9293], ["O", 0.0792, 0.2348, 0.3921], ["O", 0.8192, 0.026, 0.1253], ["O", 0.0657, 0.0042, 0.8414], ["Sm", 0.1404, 0.5799, 0.8623], ["O", 0.1454, 0.9473, 0.0396], ["O", 0.6357, 0.9445, 0.5236], ["O", 0.9566, 0.135, 0.6463], ["O", 0.1023, 0.5332, 0.2158], ["O", 0.1239, 0.6916, 0.3867], ["O", 0.8096, 0.9469, 0.6673], ["O", 0.7614, 0.7867, 0.0492], ["O", 0.8646, 0.4824, 0.319], ["O", 0.0709, 0.0542, 0.2074], ["O", 0.7247, 0.3493, 0.047], ["O", 0.7245, 0.1729, 0.7024], ["O", 0.2534, 0.3446, 0.3039], ["O", 0.0873, 0.9064, 0.4139]]}, "run_times": ["r²SCAN and HSE06 on the channel's crystal in our DFT code (8 atoms): 8 s on 16 vCPUs (Intel Xeon).", "melt, quench and vibrations of the glass with PET-MAD, 6 runs (96 atoms): 1,750 to 2,171 s each on 4 vCPUs (AMD EPYC).", "r²SCAN relaxation of the glass in our DFT code, 6 runs (96 atoms): 201 to 700 s each on 16 vCPUs (AMD EPYC, Intel Xeon).", "levels of the glass in our DFT code, once with HSE06 and twice with dielectric-dependent PBE0, 6 runs (96 atoms): 224 to 387 s each on 16 vCPUs (AMD EPYC).", "melt and quench of the insulator on the channel with PET-MAD, 10 runs (276 atoms): 1,182 to 1,831 s each on 16 vCPUs (AMD EPYC).", "r²SCAN relaxation of the stack in our DFT code, 10 runs (372 atoms): 240 to 470 s each on 16 vCPUs (AMD EPYC, Intel Xeon)."]}